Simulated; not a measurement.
{"formula": "YGeF7", "space_group": "P2_1/c", "property": "relaxed structure and formation energy", "method": {"name": "r²SCAN", "program": "dft", "known_error": "On oxides and halides in our tests, it missed measured formation enthalpies by 0.07 eV per atom and volumes by 1% on average. Its competing phases and elements may have used any of our builds. Put on one zero, their energies agreed within 0.13 meV per atom in nine of ten, but about one magnetic run in fifty ended in another state."}, "notes": ["A learned potential took the relaxation's first steps, and DFT finished it. No distortion of lower symmetry was looked for, except any that an order of spins or orbitals brings, so the crystal may be unstable against one.", "The hull is built from a list of measured and predicted phases of these elements, in the same method. Most of those were relaxed by a learned potential and then loosely by DFT, which in a few left the potential's cell as it was.", "In our tests the cohesive energies of 22 transition metals missed by 0.4 eV per atom on average, and a compound carries its elements' errors in proportion.", "A label such as F1 counts that element's sites, in the structure's order.", "The formation energy is relative to hcp Y (ferromagnetic in r²SCAN, unlike the real metal; the moments lower that metal by about 40 meV per Y atom), diamond Ge and F₂ molecules.", "The gap of a halide in r²SCAN is typically 25 to 35% too narrow, by our tests."], "caution": "Some of these results are doubtful; see the notes after them.", "structure": {"cell": {"a": 8.625, "b": 5.324, "c": 11.562, "beta": 118.06}, "sites": [["Y", "4e", 0.189, 0.2391, 0.2636], ["Ge", "4e", 0.2746, 0.7423, 0.0428], ["F", "4e", 0.0352, 0.606, 0.7258], ["F", "4e", 0.0394, 0.7383, 0.9526], ["F", "4e", 0.2612, 0.5531, 0.1678], ["F", "4e", 0.2724, 0.0182, 0.1315], ["F", "4e", 0.2827, 0.042, 0.4604], ["F", "4e", 0.2923, 0.5665, 0.4217], ["F", "4e", 0.4904, 0.2301, 0.3635]], "relaxed_in": "r²SCAN", "before_relaxation": {"source": "a guess, made by putting other elements into another crystal's structure, and relaxing or resizing it with learned potentials", "space_group": "P2_1/c", "cell": {"a": 8.622, "b": 5.344, "c": 11.571, "beta": 118.05}, "sites": [["Y", "4e", 0.1879, 0.2401, 0.2635], ["Ge", "4e", 0.2756, 0.7431, 0.043], ["F", "4e", 0.0372, 0.6102, 0.7252], ["F", "4e", 0.0402, 0.7357, 0.9514], ["F", "4e", 0.261, 0.5514, 0.1664], ["F", "4e", 0.2714, 0.0167, 0.1315], ["F", "4e", 0.2867, 0.0366, 0.4597], ["F", "4e", 0.2929, 0.5616, 0.4232], ["F", "4e", 0.4894, 0.2334, 0.3626]]}}, "values": {"formation_energy_eV_per_atom": -3.487, "energy_above_hull_meV_per_atom": 0, "cohesive_energy_eV_per_atom": 5.06, "band_gap_eV": 7.24, "gap_is_direct": true, "least_direct_gap_eV": 7.24, "density_g_per_cm3": 4.18, "volume_Å3_per_atom": 13.01, "magnetic_order": "none", "dimensions_of_bonding": 3, "is_polar": false, "nearest_neighbours_Å": {"Ge–F": 1.79, "Y–F": 2.16}, "neighbours": {"Y": "8 F at 2.16 to 2.38 Å", "Ge": "6 F (3 at 1.79, 1 at 1.80 and 2 at 1.81 Å) [GeF₆ octahedron]", "F1": "2 Y at 2.16 and 2.19 Å (142° apart)", "F2, F3, F4, F5, F6 and F7": "1 Ge at 1.79 to 1.81 Å and 1 Y at 2.25 to 2.38 Å"}, "shortest_distances_of_other_pairs_Å": {"Y–Ge": 3.9}, "lowest_mixture_of_other_formulas": [{"formula": "GeF4", "space_group": "Cmce", "share_of_atoms": 0.556, "formation_energy_eV_per_atom": -2.532, "structure_is_from": "our own calculations"}, {"formula": "YF3", "space_group": "Pnma", "share_of_atoms": 0.444, "formation_energy_eV_per_atom": -4.486, "structure_is_from": "the Materials Project"}], "energy_above_that_mixture_meV_per_atom": -87}, "notes_on_the_results": {"notes": ["Through its 8 F, Y shares corners with 2 Y and 6 Ge. Through its 6 F, Ge shares corners with 6 Y.", "The GeF₄ in the mixture lies 4 meV per atom below a measured form, which is in space group I-43m (COD 1530188).", "Learned potentials relaxed some other structures of this formula and put them higher, and DFT didn't calculate them, so one may still be lower. The nearest is in space group P2_1, and is estimated to lie about 10 meV per atom higher.", "The relaxed crystal is itself among the listed phases, one built by analogy with a form of YPtF₇.", "No moments survive from a start with parallel spins.", "The band gap is direct, at Γ."]}, "run_times": {"relaxation_and_ground_state": ["The learned potential PET-MAD, first guess at the structure, which DFT may not use (36 atoms): 17 s on 4 vCPUs (AMD EPYC).", "r²SCAN single point, 2 runs (36 atoms): 12 s (24 k-points, spin-polarised) and 13 s (96 k-points) on 16 vCPUs (AMD EPYC).", "r²SCAN relaxation (36 atoms, 24 k-points, 5 steps): 15 s on 16 vCPUs (AMD EPYC).", "r²SCAN single point with band energies, 2 runs (36 atoms, 24 k-points): 14 s (bands at 5 k-points) and 21 s (bands at 57 k-points) on 16 vCPUs.", "Together these used 21 vCPU-minutes."]}}